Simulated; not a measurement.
{"material": "amorphous SiO₂/largely crystalline HfO₂ with an oxide layer of 75% Na and 25% Dy", "family": "dipole layers between amorphous silica and largely crystalline hafnia", "design": {"dopant": "Na", "codopant": "Dy", "share": 25}, "added_cations_1e14_per_cm2": {"Dy": 1.81, "Na": 5.44}, "method": "Learned potentials made this structure. NEP89 quenched the two films, and PET-MAD relaxed them, and then, with every mass set to 25 u, melted the middle of the stack at 5000 K, held it at 3200 K for 4.5 ps, cooled it to 1400 K in 9 ps and then to 100 K, and relaxed it. r²SCAN in our DFT code at 500 eV (PAW, Γ point, dipole correction) then relaxed it for up to 12 steps, towards 0.12 eV/Å. Atoms tagged 0 stayed where the potentials put them, and those tagged 2 moved as one body. The undoped stacks' and crystalline oxides' values were calculated beforehand in our DFT code, with the same PAW files. A threshold shift is the vacuum step of a blank, which is the same stack with a layer of HfO₂, less this stack's. The learned potential is poor for open 4f shells, so it melted Y in place of Dy, and only the DFT relaxation tells the two apart. There Dy is trivalent, with its 4f electrons held in the core, so their levels are left out of the gap.", "check_against_measurements": "This method missed its check: for six elements, differences between mean shifts were 0.32 V off, where 0.25 was allowed and predicting no change gives 0.44. That supports a large change's direction, and not its size. The other quantities are unchecked. Measured with Dy alone, in other stacks: about −0.25 V from a 1 nm cap, of which an unknown share reached the interface (Van Elshocht et al., Journal of Vacuum Science and Technology B 27, 209, 2009). No measured shift was compared for Na.", "limits": "There is no silicon channel, gate metal or fixed charge, and the layer was put at the interface by hand. The potentials have no explicit long-range electrostatics. PET-MAD's energies favour large dipoles more than r²SCAN's do, so it probably exaggerates differences between layers. The slab's free faces can set its gap. The melt's height is fixed by an assumed volume for each oxide, which the added thickness mostly repeats.", "note": "This is one small glass. Its step scatters from glass to glass by 0.6 to 1.2 V, depending on the layer, so only the mean of many is a prediction. A state's shares are as our DFT code divides it among the atoms, and another division would give other shares.", "caution": "Some of these results are doubtful; see the notes after them.", "zero_of_the_shifts": "The blank only adds HfO₂ to HfO₂, which should shift nothing, yet its vacuum step lies 0.26 ± 0.05 V from that of the stack with no layer, for an unknown cause. So the zero of these shifts is unsure by about that much, and those from the blank were mostly more negative than the measured ones.", "threshold_shift_of_all_cells_V": {"mean": -1.34, "standard_error": 0.082, "cells": 127, "mean_from_the_stack_with_no_layer": -1.087}, "r2SCAN": {"vacuum_step_hafnia_less_silica_eV": -0.556, "slab_gap_eV": 3.821, "highest_filled_state_shares": {"O": 0.94, "Si": 0.0, "Hf": 0.05, "Dy": 0.01, "Na": 0.01}, "lowest_empty_state_shares": {"O": 0.56, "Si": 0.04, "Hf": 0.19, "Dy": 0.13, "Na": 0.08}, "threshold_shift_V": -0.674, "largest_force_left_eV_per_angstrom": 0.058, "dopants": {"Dy": {"effective_coordination_number": 5.31, "oxygen_bond_angstrom": 2.287, "share_of_its_oxygens_on_Si": 0.1, "share_of_its_oxygens_on_Hf": 0.9}, "Na": {"effective_coordination_number": 3.84, "oxygen_bond_angstrom": 2.35, "share_of_its_oxygens_on_Si": 0.69, "share_of_its_oxygens_on_Hf": 0.38}}, "Si_O_Si_bridges": 44, "oxygens_on_one_Si": 8, "O_O_bonds": 0}, "structure_from_the_learned_potentials": {"cell_angstrom": [10.5, 10.5, 28.0], "elements": "O Si O O Si Si O O O O O Si O Si O Si O O Si O O O O Si Si O Si O Si O Si O O O Si Si O O Si O O O Si O Si O Si Si Si O O O Si Si O O O Si O O O O O O O Si O O O O O O O O O Hf Hf O O O O O O O O Hf O O O O O O O Hf O O O O O O Hf Hf O O O O Hf O Hf Hf O O O Hf Hf O O O O Hf O O O Hf O Hf O O O Hf Hf Hf O Hf O Hf O Hf Hf Hf Hf O O Hf Dy Na Na Na O Na Dy Na O O O O O Na", "tags": "10000011001001100010110110111100101010111001000100110000111000100000101021221112222212211222121221111221111112211112122111212222222222111122111111111111111111", "positions_angstrom": [[8.392, 9.317, 9.469], [5.124, 1.172, 6.077], [5.323, 3.706, 8.415], [8.865, 1.651, 5.78], [7.66, 2.62, 6.299], [10.136, 1.412, 6.75], [8.008, 0.946, 11.928], [3.536, 0.272, 10.505], [8.237, 4.099, 6.047], [4.528, 6.225, 8.421], [10.015, 8.805, 15.686], [8.641, 9.618, 7.907], [7.549, 8.554, 5.056], [3.75, 0.909, 12.013], [3.329, 2.479, 11.752], [0.167, 6.698, 8.441], [8.772, 8.165, 7.205], [3.753, 8.69, 8.882], [2.809, 9.95, 9.298], [9.89, 0.076, 7.629], [9.845, 3.797, 10.333], [5.352, 1.065, 12.437], [0.75, 8.021, 7.645], [9.362, 10.296, 15.864], [0.499, 8.514, 10.939], [2.434, 0.303, 7.941], [7.234, 8.615, 10.421], [7.779, 7.859, 11.678], [2.456, 3.361, 10.738], [3.33, 4.434, 9.879], [5.025, 7.752, 8.466], [9.002, 6.321, 5.237], [6.237, 1.912, 10.148], [10.246, 2.674, 7.779], [9.574, 0.82, 11.491], [6.013, 2.256, 8.612], [10.14, 9.795, 11.653], [3.163, 4.462, 7.018], [10.424, 2.584, 9.385], [1.477, 4.218, 11.734], [6.249, 9.851, 10.806], [3.552, 1.296, 5.697], [1.809, 5.321, 6.716], [3.066, 0.188, 13.252], [9.44, 5.14, 6.265], [1.423, 5.681, 8.269], [2.34, 0.419, 6.331], [10.403, 3.669, 11.921], [8.935, 7.883, 5.597], [7.305, 10.165, 7.183], [1.468, 9.332, 9.931], [10.416, 2.033, 12.246], [4.047, 4.688, 8.41], [1.264, 8.144, 6.096], [5.156, 1.198, 7.715], [0.493, 4.634, 5.995], [6.254, 7.699, 9.496], [6.51, 0.838, 11.328], [9.705, 1.246, 9.927], [9.471, 5.82, 7.743], [0.996, 1.225, 5.926], [10.416, 8.448, 5.192], [9.676, 4.568, 12.961], [2.024, 6.709, 5.849], [6.22, 2.295, 5.587], [6.49, 9.203, 6.134], [7.465, 2.416, 7.903], [5.609, 8.139, 6.99], [10.328, 7.277, 9.936], [2.268, 9.375, 5.809], [1.531, 2.518, 9.709], [5.518, 10.246, 5.4], [4.386, 5.008, 22.894], [10.373, 0.27, 17.129], [6.871, 10.256, 21.127], [8.346, 3.257, 22.514], [9.036, 6.822, 18.812], [9.427, 0.71, 14.604], [2.359, 8.57, 15.317], [1.621, 3.253, 21.128], [4.388, 8.505, 22.891], [6.868, 3.258, 21.131], [9.593, 3.265, 20.926], [4.389, 1.506, 22.891], [2.266, 6.692, 17.092], [5.756, 5.008, 21.421], [4.346, 10.259, 20.934], [5.267, 2.991, 17.125], [2.652, 3.777, 17.76], [1.621, 6.753, 21.13], [1.946, 1.501, 22.941], [9.641, 1.509, 22.88], [7.784, 3.258, 17.178], [0.507, 5.004, 21.413], [0.064, 3.114, 17.288], [7.2, 8.508, 22.942], [1.946, 5.001, 22.943], [0.265, 1.496, 19.332], [5.495, 8.4, 15.314], [8.2, 1.429, 18.95], [1.555, 1.595, 17.588], [0.51, 8.503, 21.411], [4.342, 6.759, 20.936], [5.46, 4.744, 19.232], [5.728, 8.953, 19.279], [2.327, 10.024, 17.564], [6.717, 1.539, 17.568], [5.247, 0.159, 17.072], [6.356, 8.607, 17.359], [0.511, 1.503, 21.41], [7.201, 1.506, 22.941], [5.557, 1.499, 19.266], [2.663, 1.724, 15.875], [9.403, 10.264, 18.906], [4.192, 3.13, 18.876], [1.946, 8.505, 22.942], [1.356, 4.495, 15.465], [6.87, 6.756, 21.132], [1.623, 10.254, 21.125], [1.058, 5.056, 17.334], [10.208, 6.643, 17.233], [4.935, 5.469, 16.418], [9.639, 5.009, 22.887], [9.293, 3.258, 18.827], [9.641, 8.505, 22.882], [8.347, 6.755, 22.515], [4.341, 3.262, 20.936], [9.594, 6.758, 20.926], [7.199, 5.006, 22.944], [3.092, 3.252, 22.52], [8.347, 10.255, 22.512], [5.758, 1.506, 21.42], [9.597, 10.257, 20.926], [3.093, 10.253, 22.517], [0.27, 8.585, 19.056], [6.51, 4.876, 17.576], [3.032, 1.448, 18.966], [3.916, 7.103, 15.743], [3.093, 6.753, 22.52], [5.759, 8.507, 21.419], [4.111, 10.103, 18.752], [8.161, 4.998, 18.969], [0.219, 4.917, 19.258], [1.096, 8.371, 17.002], [3.422, 3.928, 15.495], [0.901, 9.532, 13.685], [9.933, 2.964, 14.884], [1.041, 5.988, 13.792], [3.434, 5.845, 14.268], [7.139, 8.546, 13.679], [3.656, 10.299, 15.408], [8.814, 5.992, 11.382], [1.154, 7.714, 12.132], [8.189, 8.675, 18.723], [7.227, 6.781, 17.379], [4.296, 8.35, 17.499], [7.852, 10.312, 16.674], [2.845, 6.327, 11.565]]}, "structure_after_r2SCAN": {"cell_angstrom": [10.5, 10.5, 28.0], "elements": "O Si O O Si Si O O O O O Si O Si O Si O O Si O O O O Si Si O Si O Si O Si O O O Si Si O O Si O O O Si O Si O Si Si Si O O O Si Si O O O Si O O O O O O O Si O O O O O O O O O Hf Hf O O O O O O O O Hf O O O O O O O Hf O O O O O O Hf Hf O O O O Hf O Hf Hf O O O Hf Hf O O O O Hf O O O Hf O Hf O O O Hf Hf Hf O Hf O Hf O Hf Hf Hf Hf O O Hf Dy Na Na Na O Na Dy Na O O O O O Na", "tags": "10000011001001100010110110111100101010111001000100110000111000100000101021221112222212211222121221111221111112211112122111212222222222111122111111111111111111", "positions_angstrom": [[8.368, 9.335, 9.463], [5.124, 1.172, 6.077], [5.323, 3.706, 8.415], [8.865, 1.651, 5.78], [7.66, 2.62, 6.299], [10.136, 1.412, 6.75], [7.965, 1.026, 11.935], [3.564, 0.347, 10.402], [8.237, 4.099, 6.047], [4.528, 6.225, 8.421], [9.819, 8.691, 15.328], [8.641, 9.618, 7.907], [7.549, 8.554, 5.056], [3.703, 0.935, 11.926], [3.245, 2.508, 11.769], [0.167, 6.698, 8.441], [8.772, 8.165, 7.205], [3.753, 8.69, 8.882], [2.804, 9.948, 9.281], [9.89, 0.076, 7.629], [9.808, 3.846, 10.25], [5.284, 1.109, 12.404], [0.75, 8.021, 7.645], [9.237, 10.215, 15.49], [0.455, 8.54, 10.903], [2.434, 0.303, 7.941], [7.24, 8.611, 10.431], [7.824, 7.776, 11.618], [2.404, 3.404, 10.73], [3.326, 4.418, 9.862], [5.025, 7.752, 8.466], [9.002, 6.321, 5.237], [6.221, 1.886, 10.138], [10.246, 2.674, 7.779], [9.534, 0.868, 11.53], [6.013, 2.256, 8.612], [10.095, 9.832, 11.599], [3.163, 4.462, 7.018], [10.398, 2.581, 9.383], [1.415, 4.288, 11.685], [6.261, 9.825, 10.885], [3.552, 1.296, 5.697], [1.809, 5.321, 6.716], [2.979, 0.106, 13.06], [9.44, 5.14, 6.265], [1.423, 5.681, 8.269], [2.34, 0.419, 6.331], [10.345, 3.754, 11.844], [8.935, 7.883, 5.597], [7.305, 10.165, 7.183], [1.463, 9.354, 9.926], [10.38, 2.132, 12.208], [4.047, 4.688, 8.41], [1.264, 8.144, 6.096], [5.156, 1.198, 7.715], [0.493, 4.634, 5.995], [6.249, 7.717, 9.495], [6.481, 0.838, 11.349], [9.65, 1.276, 9.945], [9.471, 5.82, 7.743], [0.996, 1.225, 5.926], [10.416, 8.448, 5.192], [9.525, 4.655, 12.813], [2.024, 6.709, 5.849], [6.22, 2.295, 5.587], [6.49, 9.203, 6.134], [7.465, 2.416, 7.903], [5.609, 8.139, 6.99], [10.29, 7.303, 9.902], [2.268, 9.375, 5.809], [1.5, 2.528, 9.713], [5.518, 10.246, 5.4], [4.219, 4.921, 22.529], [10.236, 0.159, 16.767], [6.703, 10.17, 20.762], [8.178, 3.17, 22.149], [8.876, 6.75, 18.438], [9.453, 0.624, 14.239], [2.195, 8.468, 15.018], [1.453, 3.167, 20.763], [4.221, 8.419, 22.526], [6.7, 3.171, 20.766], [9.425, 3.178, 20.561], [4.221, 1.42, 22.526], [2.124, 6.61, 16.796], [5.588, 4.921, 21.056], [4.178, 10.172, 20.569], [5.129, 2.904, 16.75], [2.526, 3.712, 17.409], [1.453, 6.666, 20.765], [1.779, 1.415, 22.576], [9.473, 1.422, 22.515], [7.657, 3.187, 16.81], [0.34, 4.917, 21.048], [-0.072, 3.022, 16.937], [7.033, 8.421, 22.577], [1.778, 4.914, 22.578], [0.108, 1.406, 18.968], [5.416, 8.229, 15.029], [8.056, 1.335, 18.558], [1.418, 1.507, 17.25], [0.343, 8.416, 21.046], [4.174, 6.672, 20.571], [5.321, 4.653, 18.869], [5.555, 8.822, 18.93], [2.165, 9.95, 17.24], [6.583, 1.465, 17.189], [5.136, 0.068, 16.736], [6.209, 8.534, 17.01], [0.343, 1.416, 21.045], [7.034, 1.419, 22.576], [5.419, 1.419, 18.898], [2.533, 1.64, 15.565], [9.269, 10.186, 18.554], [4.063, 3.042, 18.512], [1.779, 8.418, 22.577], [1.223, 4.423, 15.132], [6.702, 6.67, 20.767], [1.456, 10.167, 20.76], [0.928, 4.964, 17.0], [10.063, 6.549, 16.866], [4.76, 5.372, 16.113], [9.472, 4.922, 22.522], [9.141, 3.182, 18.464], [9.473, 8.418, 22.517], [8.179, 6.668, 22.15], [4.173, 3.175, 20.571], [9.426, 6.671, 20.561], [7.031, 4.92, 22.579], [2.924, 3.166, 22.155], [8.179, 10.168, 22.147], [5.59, 1.419, 21.055], [9.429, 10.17, 20.561], [2.925, 10.166, 22.152], [0.098, 8.486, 18.704], [6.374, 4.797, 17.223], [2.893, 1.376, 18.618], [3.78, 7.009, 15.454], [2.925, 6.666, 22.155], [5.591, 8.42, 21.054], [3.967, 10.026, 18.422], [8.012, 4.924, 18.61], [0.06, 4.825, 18.897], [0.932, 8.27, 16.66], [3.285, 3.833, 15.155], [0.839, 9.578, 13.519], [9.846, 2.904, 14.627], [0.753, 6.1, 13.671], [3.31, 5.787, 13.958], [7.377, 8.066, 13.759], [3.519, 10.188, 15.183], [8.62, 5.845, 11.028], [1.099, 7.746, 12.096], [8.035, 8.626, 18.305], [7.102, 6.696, 17.006], [4.116, 8.333, 17.127], [7.706, 10.275, 16.211], [2.911, 6.424, 11.866]]}, "notes_on_the_results": {"known_limit": "Where our DFT code holds a lanthanide's 4f shell in the core, it uses pslibrary's PAW files with an added f projector. That projector was set by agreement with VASP, so a repeat in VASP isn't wholly independent. "}, "run_times": ["melt and quench of 2 cells with the learned potential PET-MAD, 64 runs (158 atoms): 2,603 to 5,170 s each on 4 vCPUs (AMD EPYC, Intel Xeon).", "r²SCAN relaxation in our DFT code, 127 runs (158 atoms): 119 to 779 s each on 16 vCPUs (AMD EPYC, Intel Xeon).", "HSE06 single point in our DFT code, 4 runs (158 atoms): 431 to 1,361 s each on 16 vCPUs (AMD EPYC, Intel Xeon)."]}